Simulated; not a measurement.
{"material": "amorphous Si₆₀Al₂₇B₁₃ oxide", "nominal_atomic_percent": {"Al": 9.64, "B": 4.64, "O": 64.29, "Si": 21.43}, "how_its_cells_were_made": "The learned potential PET-MAD-S 1.6 cooled 6 melts of about 98 atoms (starting temperature 4000 to 4500 K) at 110 to 120 K/ps, with its pressure corrected to DFT's, to 45% of their starting temperature, and then to 300 K in a few ps. VASP, in r²SCAN+rVV10 without spin, then relaxed each glass's atoms and volume at 0 K. Springs kept the hot anions from pairing. So fast a quench leaves more disorder than a real glass has, and the composition may really crystallise or unmix.", "cell": "Number 5 of 5. One cell's values scatter about the glass's.", "atoms_in_the_cell": {"Al": 10, "B": 4, "O": 63, "Si": 21}, "structure": {"method": "A learned potential's quench, last relaxed in r²SCAN+rVV10 by our DFT code.", "cubic_cell_side_angstrom": 11.075, "positions_angstrom": {"Al": [[9.65, 6.24, 5.45], [7.74, 8.74, 4.78], [2.88, 5.89, 6.84], [2.56, 10.6, 9.07], [4.24, 3.68, 5.53], [3.55, 8.01, 3.89], [9.41, 3.63, 6.03], [3.03, 8.28, 0.39], [1.87, 9.44, 2.41], [2.88, 2.46, 7.94]], "B": [[3.6, 5.62, 10.66], [5.26, 5.93, 4.76], [9.29, 10.93, 1.44], [9.43, 0.36, 5.46]], "O": [[1.91, 0.22, 10.53], [8.43, 2.67, 0.57], [1.7, 8.23, 3.61], [1.33, 10.37, 7.91], [4.95, 2.98, 4.14], [0.6, 8.92, 5.84], [2.27, 5.22, 10.58], [8.7, 0.56, 2.45], [8.95, 0.16, 0.16], [8.08, 6.09, 2.55], [7.63, 3.55, 2.9], [6.47, 5.31, 4.56], [1.96, 2.15, 1.3], [8.11, 3.03, 7.0], [10.85, 1.9, 10.9], [3.86, 9.47, 4.76], [1.48, 11.05, 2.67], [6.88, 6.09, 9.66], [6.61, 4.49, 0.64], [9.67, 7.6, 1.24], [8.55, 10.46, 4.87], [9.94, 9.32, 7.74], [10.25, 10.01, 1.68], [0.18, 4.52, 9.08], [3.87, 1.04, 2.79], [5.56, 8.32, 9.56], [4.56, 4.76, 10.18], [3.49, 8.83, 2.01], [3.73, 6.81, 8.16], [3.16, 9.01, 9.76], [9.83, 5.22, 6.94], [11.0, 3.2, 5.61], [2.51, 4.1, 5.53], [10.5, 0.18, 6.21], [1.22, 8.58, 0.93], [7.11, 7.75, 0.64], [10.51, 9.06, 10.24], [6.29, 9.05, 5.65], [0.08, 6.53, 4.73], [6.47, 1.24, 8.13], [8.62, 7.54, 5.56], [4.81, 6.83, 3.88], [4.5, 2.67, 7.01], [8.1, 8.43, 9.37], [3.85, 6.79, 0.16], [6.43, 0.82, 3.81], [1.97, 2.66, 9.71], [1.76, 2.21, 3.98], [8.94, 4.77, 4.7], [10.15, 6.89, 8.89], [1.88, 1.88, 6.68], [4.29, 9.3, 7.45], [3.74, 0.86, 8.48], [2.71, 4.27, 8.09], [7.82, 8.66, 3.02], [5.92, 2.17, 1.67], [8.95, 1.56, 4.91], [8.79, 1.84, 9.2], [6.71, 3.54, 9.24], [4.58, 5.39, 5.88], [2.65, 7.1, 5.48], [5.04, 0.25, 6.15], [1.17, 6.26, 7.37]], "Si": [[6.18, 4.74, 10.17], [5.26, 1.78, 3.12], [6.91, 7.64, 10.11], [4.22, 8.22, 8.66], [1.74, 4.29, 9.4], [10.9, 5.75, 8.05], [7.15, 3.19, 1.4], [1.45, 2.84, 5.45], [8.0, 0.66, 3.87], [0.13, 9.95, 6.97], [9.26, 1.66, 10.71], [1.38, 1.66, 10.95], [2.27, 1.36, 2.72], [5.03, 1.17, 7.44], [9.66, 8.41, 9.03], [10.67, 8.75, 0.72], [1.17, 7.63, 5.06], [8.14, 7.57, 1.89], [7.72, 4.98, 3.64], [4.88, 9.71, 5.95], [7.54, 2.46, 8.36]]}}, "density": {"method": "The volume that VASP's r²SCAN+rVV10 gave after the learned potential's quench.", "known_error": "It was 4% from the measured density (root mean square) in 45 oxide glasses and dense films.", "g_per_cm3": 2.34}, "thermal_conductivity": {"method": "Calculated by the harmonic theory of Allen and Feldman, in r²SCAN+rVV10 without spin, by our plane-wave PAW DFT code. That relaxed the cell's atoms again at its volume, to 0.003 eV/Å, and found its force constants by perturbation theory, at 500 eV and Γ. They were interpolated to 4×4×4 wavevectors, with the long-ranged forces of the Born charges. A mode's diffusivity sums its couplings to the others by the heat flux, and we gave that sum's delta function a Gaussian's standard deviation of 1.5 meV, which is four spacings of the lower half of the modes. The modes have Bose–Einstein statistics, and the structure is frozen at every temperature. Anharmonicity, the long free paths of sound waves, any electrons' heat and a film's interfaces are left out.", "known_error": "It usually reads low, and it failed its check on films. For about 55 bulk oxide glasses at room temperature, it gave a median 0.8 of the measured value, and 0.65 to 1.1 for eight in ten. About a quarter of those were measured as diffusivities, which we multiplied by our own heat capacities. For 19 oxide and nitride films the median was 0.8 too, but that range was 0.5 to 1.6, and it predicted the changes between one laboratory's films no better than assuming none. In–Zn and In–Ga–Zn oxides read 0.45 to 0.75, and no oxide of Hf or Zr could be checked. Other temperatures are nearly unchecked, and the cold values can be much lower still, as Si₃N₄'s was at 100 K.", "at_300_k_w_per_m_k": 0.976, "along_x_y_and_z_at_300_k_w_per_m_k": [1.12, 0.79, 1.02], "by_temperature_w_per_m_k": {"100 K": 0.481, "150 K": 0.673, "200 K": 0.807, "250 K": 0.904, "300 K": 0.976, "400 K": 1.07, "500 K": 1.13, "600 K": 1.17}}, "dielectric_response": {"method": "Perturbation theory in r²SCAN+rVV10 by our DFT code, on a shifted 2×2×2 mesh, with the ions' part from the harmonic modes at Γ. One soft mode can dominate that part in a cell.", "known_error": "These weren't themselves checked against measurements. In 356 oxide cells both constants were a median 2% above those of a method in VASP, whose static constant erred by about 25% against measured oxides. That one was 1.6 to 1.8 times too high for five of nine films with much La or Zr, and only 0.4 to 0.6 of the four highest measured constants, those of Nb₂O₅, SrTa₂O₆, LaLuO₃ and a bismuth borate.", "electronic_dielectric_constant": 2.26, "static_dielectric_constant": 4.88, "mean_born_charges_e": {"Al": 2.73, "B": 2.14, "O": -1.65, "Si": 3.23}}, "notes_on_the_results": {"remarks": ["One melt gave no relaxation. The relaxation stalled."]}, "run_times": ["r²SCAN+rVV10 relaxation, perturbation theory with a field and Allen–Feldman sums in our DFT code (98 atoms): 367 s on 16 vCPUs (AMD EPYC)."]}